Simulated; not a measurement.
{"formula": "Zr2TaZn6", "space_group": "P6/mmm", "property": "electric field gradients and quadrupole couplings", "method": {"name": "r²SCAN", "program": "dft", "known_error": "In our tests on 74 crystals, 83 quadrupole couplings of various elements lay typically 10% from the measured ones, and within 25% four times in five, though small ones can be far off."}, "notes": ["The gradients are for atoms at rest. Vzz is the tensor's principal value of largest size. A coupling is the size of eQVzz/h, for the isotope's tabulated quadrupole moment Q (Stone, IAEA, INDC(NDS)-0833, 2021).", "Spin–orbit coupling is left out, which can move the gradients at and beside Ta. In our tests it moved some heavy elements' by next to nothing, and Bi's in Bi₂Se₃ by over half."], "caution": "Some of these results are doubtful; see the notes after them.", "values": {"sites": {"Zr": {"Vzz_1e21_V_per_m2": -13.8, "asymmetry": 0.0, "isotope": "91Zr", "quadrupole_coupling_size_MHz": 58.9, "highest_NQR_line_MHz": 17.7}, "Ta": {"Vzz_1e21_V_per_m2": -38.3, "asymmetry": 0.0, "isotope": "181Ta", "quadrupole_coupling_size_MHz": 2933, "highest_NQR_line_MHz": 629}, "Zn": {"Vzz_1e21_V_per_m2": 4.72, "asymmetry": 0.09, "Vzz_axis": "along c", "isotope": "67Zn", "quadrupole_coupling_size_MHz": 13.9, "highest_NQR_line_MHz": 4.17}}}, "structure": {"cell": {"a": 7.385, "c": 3.097}, "sites": [["Zr", "2c", "1/3", "2/3", 0], ["Ta", "1a", 0, 0, 0], ["Zn", "6k", 0.3294, 0, 0.5]], "relaxed_in": "r²SCAN", "starting_structure": "a calculated one from the Alexandria database"}, "ground_state": {"method": "r²SCAN", "program": "dft", "energy_above_hull_meV_per_atom": 86, "magnetic_order": "none"}, "notes_on_the_results": {"notes": ["At Zr and Ta, a coarser mesh of k-points may change the gradient by up to a quarter, or by 0.04 × 10²¹ V/m² where it is small."]}, "run_times": {"this_property": ["r²SCAN single point with electric field gradients (9 atoms, 3,146 k-points): 16 s on 16 vCPUs (Intel Xeon).", "r²SCAN single point with electric field gradients (9 atoms, 1,701 k-points): 43 s on 4 vCPUs (Intel Xeon).", "Together these used 7.1 vCPU-minutes."]}}